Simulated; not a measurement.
{"material": "bilayer TaSe₂Cl₂", "family": "van der Waals bilayers", "design": {"layer": "TaSe2Cl2"}, "joint": "bilayer TaSe₂Cl₂", "method": "Two layers in vacuum, at 0 K, with their atoms and lattice relaxed in r²SCAN+rVV10 (PAW, 500 eV, and 700 eV for the lattice). They are also pressed up to 1.2 Å closer and relaxed again, and the lower minimum is kept. Stiffnesses are those between the layers' centres of mass, with each plane of atoms free to move as a whole, and that for shear is the mean of two directions. The parted layers keep the joint's lattice. Where a crystal has two unlike gaps that alternate, only one is calculated. Band gaps are found on a k-mesh, where any spin–orbit shift is r²SCAN's, and any shift to HSE06 is interpolated from a mesh that may be coarser. Energies and forces have no spin–orbit coupling or dipole correction. No other stacking, magnetic order or charge-density wave is sought.", "check_against_measurements": {"summary": "Against the shear modes of few-layer graphene, hBN and 18 stacks of chalcogenides, measured by Raman scattering or pump and probe, the mean shear stiffness was 38% off in a change between two of them, and it met the check's bar only without Bi₂Te₃ (Zhao et al., 2014), which had been set aside beforehand. It was too low in every case, and by 26 to 62% in the tellurides, among them MnBi₂Te₄ (Bartram et al., 2022), the only magnet or ternary, and one crystal's softer direction was threefold off (Froehlicher et al., 2017). Against breathing modes the normal stiffness was too low in 17 of 20 crystals, and most of its error is from Bi₂Te₃ and MnBi₂Te₄, whose measurements others contradict. The gap was 0.15 Å wider on average than 26 bulk crystals' (Crystallography Open Database), or 0.08 Å without the four whose outermost atoms are pnictogens. The work of separation missed its bar, and at 0.19 J/m² off in a change did no better than predicting none.", "properties": {"shear stiffness": {"bar": "met", "least_change_taken_as_resolved": "40%"}, "normal stiffness": {"bar": "missed, with an error in a change of 76% on all 20 crystals, against a bar of 28%, and 104% for predicting no change", "least_change_taken_as_resolved": "80%"}, "gap between the layers": {"bar": "missed, with an error in a change of 0.33 Å, against a bar of 0.15, and 0.64 for predicting no change", "least_change_taken_as_resolved": "0.35 Å"}}, "failed": {"work of separation": "an error in a change of 0.19 J/m², against a bar of 0.10 and 0.19 for predicting no change"}}, "start": "The layers began as they lie in a library's structure of the crystal, which a learned potential had relaxed. The library doesn't list that structure as measured. Their gap began at 2.47 Å. Once relaxed, they were pressed 1.2 Å closer and relaxed again, which led to the same energy, within 0.002 J/m².", "spins": "The calculation has no spin polarisation.", "k_mesh": [10, 10], "values": {"normal_stiffness_GPa_per_nm": 43.6, "breathing_mode_per_cm": 25.6, "breathing_mode_share_of_rigid_motion": 0.99, "shear_stiffness_GPa_per_nm": 12.2, "shear_modes_per_cm": [10.6, 15.6], "gap_between_outermost_nuclei_angstrom": 2.23, "nearest_atoms": "Cl–Se", "nearest_distance_angstrom": 3.52, "work_of_separation_J_per_m2": 0.231, "rigid_pull_angstrom_and_J_per_m2": [[-0.3615, 0.0424], [-0.1815, 0.0089], [-0.0015, 0.0], [0.1785, 0.006], [0.3585, 0.0204], [0.5385, 0.0388], [0.7185, 0.0584], [0.8985, 0.0776], [1.0785, 0.0954]], "one_layer_as_it_lies_in_the_joint": {"method": "HSE06 plus r²SCAN's spin–orbit shift", "band_gap_eV": 1.94}, "bilayer": {"method": "HSE06 plus r²SCAN's spin–orbit shift", "band_gap_eV": 1.8}}, "structure_before_relaxing": {"lattice_angstrom": [[6.3759, 0.0, 0.0], [-3.1973, 5.7407, 0.0], [0.0, 0.0, 25.92]], "symbols": ["Ta", "Ta", "Cl", "Cl", "Se", "Se", "Cl", "Se", "Se", "Cl", "Ta", "Ta", "Cl", "Cl", "Se", "Se", "Cl", "Se", "Se", "Cl"], "positions_angstrom": [[0.484, 2.282, 9.524], [0.484, 5.257, 9.527], [5.634, 0.461, 10.946], [2.436, 1.328, 10.952], [0.43, 3.764, 11.724], [-1.491, 3.769, 10.418], [4.907, 1.337, 8.105], [0.538, 3.775, 7.327], [2.458, 3.77, 8.634], [1.729, 0.47, 8.1], [4.165, 0.311, 16.393], [4.165, 3.285, 16.396], [-0.258, 4.23, 17.815], [2.919, 5.097, 17.82], [4.111, 1.793, 18.593], [2.19, 1.798, 17.286], [-0.986, 5.106, 14.974], [4.219, 1.803, 14.196], [-0.237, 1.798, 15.502], [2.213, 4.24, 14.968]], "layer": [0, 0, 0, 0, 0, 0, 0, 0, 0, 0, 1, 1, 1, 1, 1, 1, 1, 1, 1, 1]}, "structure": {"lattice_angstrom": [[6.2967, 0.0048, 0.0], [-3.1533, 5.6944, 0.0], [0.0, 0.0, 25.92]], "symbols": ["Ta", "Ta", "Cl", "Cl", "Se", "Se", "Cl", "Se", "Se", "Cl", "Ta", "Ta", "Cl", "Cl", "Se", "Se", "Cl", "Se", "Se", "Cl"], "positions_angstrom": [[0.478, 2.179, 9.656], [0.479, 5.092, 9.655], [5.58, 0.352, 11.07], [2.418, 1.217, 11.076], [0.461, 3.639, 11.846], [-1.471, 3.635, 10.61], [4.835, 1.224, 8.241], [0.506, 3.635, 7.466], [2.432, 3.635, 8.711], [1.688, 0.355, 8.243], [4.116, 0.436, 16.266], [4.117, 3.349, 16.266], [-0.24, 4.304, 17.68], [2.906, 5.174, 17.679], [4.089, 1.893, 18.455], [2.163, 1.893, 17.21], [-0.985, 5.176, 14.851], [4.134, 1.889, 14.076], [-0.231, 1.889, 15.311], [2.177, 4.312, 14.846]], "layer": [0, 0, 0, 0, 0, 0, 0, 0, 0, 0, 1, 1, 1, 1, 1, 1, 1, 1, 1, 1]}, "run_times": ["r²SCAN+rVV10 relaxation of the lattice in the DFT code, 2 runs (20 atoms): 517 to 678 s each on 16 vCPUs (AMD EPYC, Intel Xeon).", "r²SCAN+rVV10 relaxation, 3 runs (10 to 20 atoms): 28 to 127 s each on 16 vCPUs (AMD EPYC).", "r²SCAN+rVV10 single points, 13 runs (20 atoms): 45 to 777 s each on 16 vCPUs (AMD EPYC, Intel Xeon).", "r²SCAN+rVV10 band edges, 4 runs (10 to 20 atoms): 18 to 67 s each on 16 vCPUs (Intel Xeon).", "r²SCAN spin–orbit band edges (10 atoms): 216 s on 16 vCPUs (Intel Xeon).", "HSE06 band edges, 2 runs (10 to 20 atoms): 63 to 278 s each on 16 vCPUs (Intel Xeon).", "r²SCAN spin–orbit band edges (20 atoms): 121 s on 60 vCPUs (AMD EPYC)."]}